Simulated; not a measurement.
{"subject": "GaAs with Sn on 1.56% of the As sites (3.4×10²⁰ cm⁻³)", "series": ["Dopants on 1.56% of the As sites of GaAs (3.4×10²⁰ cm⁻³)", "Sn on As in GaAs"], "host": {"name": "GaAs", "space_group": "F-43m", "conventional_vectors_ang": {"a": [5.668, 0.0, 0.0], "b": [0.0, 5.668, 0.0], "c": [0.0, 0.0, 5.668]}, "about": "Its lattice was relaxed beforehand in our DFT code, with r²SCAN.", "conduction_edge_at": "Γ", "valence_edge_at": "Γ"}, "cell": {"about": "One neutral dopant in a periodic cell with the undoped lattice, so the dopants form an ordered array, all of them substitutional, with no pairs, clusters or compensating defects. It doesn't show whether so much can be dissolved, or how much of it would be active in a real sample. In particular, one neutral dopant can't form a negative DX centre by taking another's electron.", "formula": "Ga64As63Sn", "nearest_dopants_apart_ang": 16.0, "vectors_ang": [[0.0, 11.336, 11.336], [11.336, 0.0, 11.336], [11.336, 11.336, 0.0]]}, "structure": {"method": "r²SCAN in VASP 6.6.1 (our patched build), on a k-mesh of 3×3×3, through Γ, with our own optimiser. PBEsol first relaxed 6 starts with no symmetry in a cell of 64 atoms: the dopant on its site, with its neighbours moved out or in, with a bond broken in either of two ways, and shaken. r²SCAN then relaxed the lowest few there, each with the symmetry that it nearly had, and the best once more with no symmetry and a bond stretched. The lowest, and up to three others that might be lower at this concentration, were then relaxed in this cell. A form with less symmetry is taken only if it's lower by about 0.03 eV. In r²SCAN, a dopant whose valence differs from the replaced atom's began with a moment, and unless one is given lost it, or was lower without it. A hybrid's own relaxation, which wasn't run, might trap a carrier that this leaves free.", "site": "As site, beside 4 Ga", "point_group": "-43m", "keeps_the_site's_symmetry": true, "dopant's_move_ang": 0.0, "bonds_ang": ["Ga 2.551", "Ga 2.551", "Ga 2.551", "Ga 2.551"], "the_replaced_atom's_bonds_ang": ["Ga 2.454", "Ga 2.454", "Ga 2.454", "Ga 2.454"], "atoms_near_the_dopant_ang": ["Sn 0.000 0.000 0.000", "Ga 1.473 1.473 -1.473", "Ga -1.473 -1.473 -1.473", "Ga 1.473 -1.473 1.473", "Ga -1.473 1.473 1.473", "As 2.859 2.859 -0.007", "As -2.859 -2.859 -0.007", "As 2.859 -0.007 2.859", "As 0.007 -2.859 2.859", "As -2.859 -0.007 -2.859", "As 0.007 2.859 -2.859", "As -0.007 2.859 2.859", "As -2.859 0.007 2.859", "As -2.859 2.859 0.007", "As -0.007 -2.859 -2.859", "As 2.859 0.007 -2.859", "As 2.859 -2.859 0.007"]}, "lattice_strain": {"method": "r²SCAN in VASP 6.6.1 (our patched build): the doped cell's stress, less the undoped cell's and corrected for the plane waves' cutoff and the forces left on its atoms, over the host's stiffness. This is the strain that would free the cell, to first order, averaged over the dopant's orientations. It includes the free carriers' own effect. The bands below are at the undoped lattice, and the gap's further change is the undoped host's under this strain, in r²SCAN.", "known_error": "Against measured lattices, for 17 dopants in Si, Ge, diamond, GaAs, GaSb and two oxides, the median error in the strain over the dopants' density was 0.25 Å³, or 9%, with every sign right, which passed our check. In those oxides, Nb's in SrTiO₃ was 1% too large, and Sn's in In₂O₃ 37% too small. It has no layered host.", "mean_linear_strain_percent": 0.143, "linear_strain_over_the_dopants'_density_ang3": 4.15, "gap's_further_change_eV": -0.034}, "bands": {"method": "Each method is a self-consistent run in VASP 6.6.1 (our patched build) on the structure above, with a Gaussian smearing of 0.08 eV and no spin–orbit coupling. Our own script unfolds its orbitals by projecting them on the host's Bloch states. A doped cell's band edge is where most of the weight of the host's edge state has gone, so the dopant's own states may lie in the gap beyond it. Where the dopant splits degenerate states, an edge or valley is the mean of those that fold onto one k-point of the cell. Changes are from the same cell with no dopant, and an edge's own shift is against the mean potential at the cores of the host's atoms beyond the dopant's neighbours. A share on an atom is that of the weight within all the atoms' spheres. Carriers count as free where over half of their orbital (or 35%, if that gives a whole number of them) lies on the host's few states nearest the edge, or nearly all on its nearest dozen, and the edge itself holds some. Two filled orbitals that share one such state evenly count as one. The plane waves reach 430 eV, with the PAW files As_GW, Ga_d_GW and Sn_d. Levels are from the doped cell's valence edge, and their ranges are over the k-points that were run. The dopant's own are the states with over a quarter of their weight on it, within the energies that were looked at. For these levels, an edge that isn't well defined is taken as the undoped cell's, aligned by the potential at the cores, or, in a cell with no free carriers or partly filled band, as its lowest empty level, if that is higher.", "known_error": "Which of a dopant's carriers are bound, and its own levels, weren't checked against measurements, and one dopant in a cell can't be a mixture of charge states. Mo on 6.25% of In₂O₃'s In sites has no free electrons here in HSE06, though measured Mo-doped films have 2 to 5×10²⁰ cm⁻³. In our tests on F in ZnO and Al in Si, a cutoff of 620 eV with finer grids moved the meta-GGAs' change of gap, Fermi level and mass by at most 1%. For Al in 54 atoms of Si, a finer k-mesh moved HSE06's by 3%, 1% and under 1%. The array's shape matters. For 147 dopants in two shapes of cell, scaled to one concentration, r²SCAN's change of gap differed by a median of 0.012 eV (28% of it), and for one in ten by over 0.04 eV, or more than its own size. ", "r²SCAN, a meta-GGA": {"k_mesh": "3×3×3, through Γ", "spin": "It was started with a moment, and lost it.", "outcome": "The dopant mixes so strongly with the host's valence band that its holes are neither clearly free nor clearly bound, so they are given no number, Fermi level or mass.", "conduction_edge": {"shift_eV": 0.037, "weight_kept_percent": 96, "on_the_dopant_percent": 0.2}, "valence_edge": {"note": "It isn't well defined, since the dopant spreads its weight over levels that lie well apart.", "split_between": [{"shift_eV": -0.284, "weight_percent": 26}, {"shift_eV": 0.166, "weight_percent": 73}]}, "next_valleys": [{"band": "conduction", "at": "L", "from_the_edge_when_undoped_eV": 0.41, "change_eV": -0.012}], "valence_band_at_the_level_that_one_hole_for_each_dopant_would_reach": {"slope_over_the_undoped_band's": 0.88, "at_each_pair_of_k_points": [0.89, 0.87, 0.88, 0.88], "with_only_the_seven_nearest_put_down_to_the_array": 0.87, "with_the_array's_own_slowing": 0.69, "weight_kept_percent": 62, "on_the_dopant_percent": 13.0, "mostly_in_its_shell": "p", "on_the_replaced_atom_when_undoped_percent": 1.1}, "impurity_bands_in_the_gap": [{"mean_eV": 0.05, "range_eV": [-0.01, 0.17], "filled_percent": 71, "on_the_dopant_percent": 14, "on_its_neighbours_percent": 12, "can_hold_electrons": 2}], "energies_looked_at_eV": [-1.0, 3.1]}, "TASK, a meta-GGA made for band gaps": {"k_mesh": "3×3×3, through Γ", "spin": "It was started with a moment, and lost it.", "outcome": "The dopant mixes so strongly with the host's valence band that its holes are neither clearly free nor clearly bound, so they are given no number, Fermi level or mass.", "conduction_edge": {"shift_eV": 0.033, "weight_kept_percent": 96, "on_the_dopant_percent": 0.2}, "valence_edge": {"note": "It isn't well defined, since the dopant spreads its weight over levels that lie well apart.", "split_between": [{"shift_eV": -0.289, "weight_percent": 28}, {"shift_eV": 0.193, "weight_percent": 71}]}, "next_valleys": [{"band": "conduction", "at": "L", "from_the_edge_when_undoped_eV": 0.338, "change_eV": -0.008}], "valence_band_at_the_level_that_one_hole_for_each_dopant_would_reach": {"slope_over_the_undoped_band's": 0.85, "at_each_pair_of_k_points": [0.86, 0.84, 0.85, 0.85], "with_only_the_seven_nearest_put_down_to_the_array": 0.85, "with_the_array's_own_slowing": 0.65, "weight_kept_percent": 59, "on_the_dopant_percent": 14.0, "mostly_in_its_shell": "p", "on_the_replaced_atom_when_undoped_percent": 1.2}, "impurity_bands_in_the_gap": [{"mean_eV": 0.07, "range_eV": [0.01, 0.19], "filled_percent": 72, "on_the_dopant_percent": 15, "on_its_neighbours_percent": 13, "can_hold_electrons": 2}], "energies_looked_at_eV": [-1.1, 3.6]}, "LAK, a meta-GGA made for gaps and bonding": {"k_mesh": "3×3×3, through Γ", "spin": "It was started with a moment, and lost it.", "outcome": "The dopant mixes so strongly with the host's valence band that its holes are neither clearly free nor clearly bound, so they are given no number, Fermi level or mass.", "conduction_edge": {"shift_eV": 0.031, "weight_kept_percent": 95, "on_the_dopant_percent": 0.2}, "valence_edge": {"note": "It isn't well defined, since the dopant spreads its weight over levels that lie well apart.", "split_between": [{"shift_eV": -0.258, "weight_percent": 31}, {"shift_eV": 0.195, "weight_percent": 67}]}, "next_valleys": [{"band": "conduction", "at": "L", "from_the_edge_when_undoped_eV": 0.271, "change_eV": -0.006}], "valence_band_at_the_level_that_one_hole_for_each_dopant_would_reach": {"slope_over_the_undoped_band's": 0.84, "at_each_pair_of_k_points": [0.86, 0.83, 0.84, 0.85], "with_only_the_seven_nearest_put_down_to_the_array": 0.85, "with_the_array's_own_slowing": 0.63, "weight_kept_percent": 56, "on_the_dopant_percent": 16.0, "mostly_in_its_shell": "p", "on_the_replaced_atom_when_undoped_percent": 1.1}, "impurity_bands_in_the_gap": [{"mean_eV": 0.08, "range_eV": [0.03, 0.19], "filled_percent": 72, "on_the_dopant_percent": 16, "on_its_neighbours_percent": 14, "can_hold_electrons": 2}], "energies_looked_at_eV": [-1.0, 3.4]}, "no_result": {"HSE06": "It wasn't run in this cell."}}, "run_times": ["PBEsol relaxation of a doped cell in VASP, 6 runs (64 atoms): 275 to 431 s each on 8 vCPUs (AMD EPYC).", "r²SCAN relaxation of a doped cell in VASP, 4 runs (64 to 128 atoms): 893 to 7,578 s each on 32 vCPUs (AMD EPYC).", "r²SCAN bands of the doped cell in VASP, 2 runs (128 atoms): 2,396 to 8,953 s each on 32 vCPUs (AMD EPYC, Intel Xeon).", "r²SCAN bands of the undoped cell in VASP (128 atoms): 3,652 s on 32 vCPUs (AMD EPYC).", "r²SCAN bands of the undoped cell with carriers in a uniform background in VASP (128 atoms): 3,106 s on 32 vCPUs (AMD EPYC).", "TASK bands of the doped cell in VASP (128 atoms): 7,489 s on 32 vCPUs (AMD EPYC).", "TASK bands of the undoped cell in VASP (128 atoms): 3,306 s on 32 vCPUs (Intel Xeon).", "TASK bands of the undoped cell with carriers in a uniform background in VASP (128 atoms): 3,609 s on 32 vCPUs (AMD EPYC).", "LAK bands of the doped cell in VASP (128 atoms): 7,666 s on 32 vCPUs (Intel Xeon).", "LAK bands of the undoped cell in VASP (128 atoms): 3,449 s on 32 vCPUs (AMD EPYC).", "LAK bands of the undoped cell with carriers in a uniform background in VASP (128 atoms): 2,603 s on 32 vCPUs (AMD EPYC).", "r²SCAN stress of the doped cell in VASP (128 atoms): 7,991 s on 32 vCPUs (AMD EPYC).", "r²SCAN stress of the undoped cell in VASP (128 atoms): 3,345 s on 32 vCPUs (AMD EPYC)."]}